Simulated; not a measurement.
{"formula": "La3Ge2S8I", "space_group": "C2/c", "property": "electric field gradients and quadrupole couplings", "method": {"name": "r²SCAN+rVV10", "program": "dft", "known_error": "In our tests on 74 crystals, 83 quadrupole couplings of various elements lay typically 10% from the measured ones, and within 25% four times in five, though small ones can be far off."}, "notes": ["The gradients are for atoms at rest. Vzz is the tensor's principal value of largest size. A coupling is the size of eQVzz/h, for the isotope's tabulated quadrupole moment Q (Stone, IAEA, INDC(NDS)-0833, 2021). A site's number counts its element's sites in the structure's order.", "Spin–orbit coupling is left out, which can move the gradients at and beside I. In our tests it moved some heavy elements' by next to nothing, and Bi's in Bi₂Se₃ by over half.", "The remaining notes are on the crystal's structure and ground state.", "The gap in r²SCAN+rVV10 is typically 20 to 30% too narrow, by our tests."], "caution": "Some of these results are doubtful; see the notes after them.", "values": {"sites": {"La1": {"Vzz_1e21_V_per_m2": -11.0, "asymmetry": 0.42, "isotope": "139La", "quadrupole_coupling_size_MHz": 54.7, "highest_NQR_line_MHz": 11.5}, "La2": {"Vzz_1e21_V_per_m2": 6.43, "asymmetry": 0.89, "isotope": "139La", "quadrupole_coupling_size_MHz": 32.0, "highest_NQR_line_MHz": 6.28}, "Ge": {"Vzz_1e21_V_per_m2": -2.3, "asymmetry": 0.49, "isotope": "73Ge", "quadrupole_coupling_size_MHz": 10.9, "highest_NQR_line_MHz": 1.78}, "S1": {"Vzz_1e21_V_per_m2": 13.5, "asymmetry": 0.19, "isotope": "33S", "quadrupole_coupling_size_MHz": 22.6, "highest_NQR_line_MHz": 11.4}, "S2": {"Vzz_1e21_V_per_m2": 13.5, "asymmetry": 0.11, "isotope": "33S", "quadrupole_coupling_size_MHz": 22.6, "highest_NQR_line_MHz": 11.3}, "S3": {"Vzz_1e21_V_per_m2": 12.2, "asymmetry": 0.08, "isotope": "33S", "quadrupole_coupling_size_MHz": 20.5, "highest_NQR_line_MHz": 10.3}, "S4": {"Vzz_1e21_V_per_m2": 11.5, "asymmetry": 0.23, "isotope": "33S", "quadrupole_coupling_size_MHz": 19.3, "highest_NQR_line_MHz": 9.76}, "I": {"Vzz_1e21_V_per_m2": -18.3, "asymmetry": 0.48, "Vzz_axis": "at 90° to its shortest bond (to La)", "isotope": "127I", "quadrupole_coupling_size_MHz": 305, "highest_NQR_line_MHz": 87.9}}}, "structure": {"cell": {"a": 16.152, "b": 7.985, "c": 11.029, "beta": 98.27}, "sites": [["La", "4e", 0, 0.1018, 0.25], ["La", "8f", 0.1973, 0.3787, 0.6793], ["Ge", "8f", 0.1589, 0.0385, 0.0274], ["S", "8f", 0.0653, 0.1589, 0.5401], ["S", "8f", 0.1446, 0.2501, 0.1493], ["S", "8f", 0.1489, 0.0997, 0.8316], ["S", "8f", 0.2155, 0.4296, 0.4136], ["I", "4e", 0, 0.5184, 0.25]], "relaxed_in": "r²SCAN+rVV10", "starting_structure": "a calculated one from the Open Quantum Materials Database"}, "ground_state": {"method": "r²SCAN+rVV10", "program": "dft", "energy_above_hull_meV_per_atom": 0, "magnetic_order": "none"}, "notes_on_the_results": {"notes": ["By Löwdin's projections, I's p orbital along the axis of Vzz holds 1.89 electrons, and the two across it 1.72 each on average. These counts move charge from anions to cations, so they compare only between sites with like neighbours, and to about 0.03 electron. In our tests an imbalance of under 0.2 electron followed the gradient poorly.", "Where the asymmetry is near 1, Vzz's sign and axis say little."]}, "run_times": {"this_property": ["r²SCAN+rVV10 single point with electric field gradients (28 atoms, 64 k-points): 45 s on 16 vCPUs (Intel Xeon).", "r²SCAN+rVV10 single point (28 atoms, 64 k-points): 57 s on 16 vCPUs (Intel Xeon).", "Together these used 27 vCPU-minutes."]}}